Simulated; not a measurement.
{"formula": "LaBO3", "space_group": "Cmcm", "property": "band gap", "method": {"name": "HSE06, without phonons or spin–orbit coupling, but for the values that name the coupling", "program": "dft"}, "notes": ["Coordinates of k are in the reciprocal axes of the conventional cell."], "values": {"band_gap_eV": 6.45, "gap_type": "indirect", "valence_top_at": "zone-boundary point k = (1, 0, 0)", "conduction_bottom_at": "zone-boundary point k = (0.5, 0.5, 0)", "least_direct_gap_eV": 6.49, "least_direct_gap_at": "zone-boundary point k = (1, 0, 0)", "band_gap_with_spin_orbit_eV": 6.45}, "structure": {"cell": {"a": 11.957, "b": 6.905, "c": 9.17}, "sites": [["La", "4a", 0, 0, 0], ["La", "8e", 0.3287, 0, 0], ["B", "4c", 0, 0.4323, 0.25], ["B", "8g", 0.1155, 0.7805, 0.25], ["O", "4c", 0, 0.869, 0.25], ["O", "8f", 0, 0.3244, 0.114], ["O", "8g", 0.1028, 0.5628, 0.25], ["O", "16h", 0.1702, 0.1637, 0.6147]], "relaxed_in": "r²SCAN", "starting_structure": "a calculated one from the Alexandria database"}, "ground_state": {"method": "r²SCAN", "program": "dft", "energy_above_hull_meV_per_atom": 27, "band_gap_eV": 5.2, "magnetic_order": "none"}, "notes_on_the_results": {"notes": ["Spin–orbit coupling doesn't change the gap in r²SCAN on this structure, and so is taken not to change HSE06's.", "The remaining notes are on the crystal's structure and ground state.", "The crystal lies 27 meV per atom above another structure of this formula, a measured one (COD 2208746) in space group Pnma."], "on_the_method": {"known_error": "In our tests on 19 crystals other than halides to which it gave over 6 eV, HSE06 missed the measured gap, mostly an edge of absorption, by 0.65 eV on average, and was usually too narrow."}}, "run_times": {"this_property": ["HSE06 single point with band energies (30 atoms, 18 k-points, bands at 6 k-points): 22 s on 16 vCPUs (AMD EPYC).", "r²SCAN+SOC single point with band energies (30 atoms, 36 k-points, with a search for the band edges over many further k-points): 30 s on 16 vCPUs (AMD EPYC).", "Together these used 14 vCPU-minutes.", "Of these, the runs added for a study of the band edges with spin–orbit coupling (methods run: r²SCAN+SOC) used 8.0 vCPU-minutes.", "A calculation may also rest on runs that weren't added for it."]}}